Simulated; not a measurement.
{"material": "amorphous Si₈₉B₁₁ oxynitride with 62% N", "nominal_atomic_percent": {"B": 4.43, "N": 37.05, "O": 22.71, "Si": 35.82}, "how_its_cells_were_made": "The learned potential PET-MAD-S 1.6 cooled 6 melts of about 98 atoms (starting temperature 4000 to 4300 K) at 110 to 120 K/ps, with its pressure corrected to DFT's, to 45% of their starting temperature, and then to 300 K in a few ps. VASP, in r²SCAN+rVV10 without spin, then relaxed each glass's atoms and volume at 0 K. Springs kept the hot anions from pairing. So fast a quench leaves more disorder than a real glass has, and the composition may really crystallise or unmix.", "cell": "Number 6 of 6. One cell's values scatter about the glass's.", "atoms_in_the_cell": {"B": 4, "N": 36, "O": 22, "Si": 35}, "structure": {"method": "A learned potential's quench, last relaxed in r²SCAN+rVV10 by our DFT code.", "cubic_cell_side_angstrom": 10.165, "positions_angstrom": {"B": [[7.55, 8.75, 5.91], [8.1, 2.77, 1.37], [8.59, 7.32, 0.22], [4.86, 0.54, 9.82]], "N": [[0.1, 3.12, 4.57], [0.24, 6.34, 6.44], [4.93, 9.86, 8.65], [1.45, 5.8, 9.01], [4.55, 9.99, 0.85], [7.94, 1.34, 0.99], [7.6, 6.33, 0.81], [7.63, 3.52, 0.19], [4.09, 1.8, 2.72], [7.31, 9.01, 7.28], [5.24, 4.78, 0.56], [2.22, 1.06, 7.42], [3.85, 7.17, 9.68], [5.23, 1.36, 6.56], [7.49, 1.12, 8.43], [2.82, 6.03, 1.51], [9.76, 1.86, 6.82], [9.08, 0.38, 4.21], [7.5, 1.94, 5.08], [1.54, 3.77, 7.11], [6.43, 0.31, 2.74], [0.81, 8.51, 3.37], [3.34, 9.39, 2.91], [5.31, 1.99, 9.8], [3.02, 2.58, 5.21], [5.48, 3.71, 4.7], [8.68, 8.04, 5.27], [0.2, 1.85, 9.29], [7.91, 8.85, 0.01], [1.79, 8.39, 0.65], [7.56, 5.51, 5.91], [2.78, 7.57, 5.08], [9.05, 7.12, 8.9], [9.91, 9.64, 8.1], [1.91, 5.11, 4.51], [1.06, 9.47, 5.62]], "O": [[3.0, 3.13, 0.4], [0.64, 4.73, 2.21], [1.04, 2.25, 1.9], [6.67, 9.43, 5.08], [9.12, 4.65, 7.98], [3.05, 3.8, 2.82], [2.45, 8.64, 7.98], [10.04, 10.06, 1.31], [6.89, 5.84, 3.35], [7.71, 8.41, 2.48], [8.55, 3.35, 2.53], [2.98, 5.9, 6.77], [2.28, 0.75, 0.74], [6.71, 5.46, 8.62], [6.77, 3.42, 7.19], [3.88, 4.15, 8.5], [4.79, 7.78, 7.16], [3.51, 10.05, 5.29], [5.1, 6.29, 5.06], [5.33, 7.22, 1.9], [9.35, 5.62, 3.99], [9.72, 7.34, 1.13]], "Si": [[7.34, 0.45, 4.18], [4.43, 3.48, 9.91], [8.97, 6.38, 5.38], [8.52, 8.68, 8.55], [4.07, 7.02, 5.98], [6.2, 0.21, 7.58], [4.08, 3.01, 3.94], [4.03, 8.38, 8.47], [4.76, 0.24, 2.53], [0.63, 1.2, 0.68], [2.08, 5.15, 2.76], [9.91, 9.1, 4.6], [6.29, 5.28, 4.73], [1.6, 3.58, 5.34], [9.71, 4.19, 3.3], [7.58, 4.79, 7.45], [4.44, 6.29, 0.91], [1.03, 2.26, 7.75], [7.6, 9.79, 1.43], [6.21, 2.61, 5.91], [10.07, 6.01, 8.16], [9.24, 1.85, 5.19], [2.51, 4.85, 8.0], [6.88, 5.05, 0.03], [2.21, 6.84, 0.06], [7.04, 2.01, 9.81], [0.44, 8.53, 1.71], [2.37, 9.1, 4.38], [3.49, 1.21, 6.21], [9.2, 1.04, 8.2], [2.71, 2.31, 1.76], [1.33, 9.67, 7.29], [2.98, 9.43, 1.24], [1.71, 6.38, 5.6], [6.93, 6.99, 2.2]]}}, "density": {"method": "The volume that VASP's r²SCAN+rVV10 gave after the learned potential's quench.", "known_error": "It was 4% from the measured density (root mean square) in 45 oxide glasses and dense films.", "g_per_cm3": 2.98}, "thermal_conductivity": {"method": "Calculated by the harmonic theory of Allen and Feldman, in r²SCAN+rVV10 without spin, by our plane-wave PAW DFT code. That relaxed the cell's atoms again at its volume, to 0.003 eV/Å, and found its force constants by perturbation theory, at 500 eV and Γ. They were interpolated to 4×4×4 wavevectors, with the long-ranged forces of the Born charges. A mode's diffusivity sums its couplings to the others by the heat flux, and we gave that sum's delta function a Gaussian's standard deviation of 1.9 meV, which is four spacings of the lower half of the modes. The modes have Bose–Einstein statistics, and the structure is frozen at every temperature. Anharmonicity, the long free paths of sound waves, any electrons' heat and a film's interfaces are left out.", "known_error": "It usually reads low, and it failed its check on films. For about 55 bulk oxide glasses at room temperature, it gave a median 0.8 of the measured value, and 0.65 to 1.1 for eight in ten. About a quarter of those were measured as diffusivities, which we multiplied by our own heat capacities. For 19 oxide and nitride films the median was 0.8 too, but that range was 0.5 to 1.6, and it predicted the changes between one laboratory's films no better than assuming none. In–Zn and In–Ga–Zn oxides read 0.45 to 0.75, and no oxide of Hf or Zr could be checked. Other temperatures are nearly unchecked, and the cold values can be much lower still, as Si₃N₄'s was at 100 K.", "cautions": ["Some of these results are doubtful; see the notes after them."], "at_300_k_w_per_m_k": 1.35, "along_x_y_and_z_at_300_k_w_per_m_k": [1.37, 1.32, 1.34], "by_temperature_w_per_m_k": {"100 K": 0.485, "150 K": 0.79, "200 K": 1.03, "250 K": 1.21, "300 K": 1.35, "400 K": 1.53, "500 K": 1.65, "600 K": 1.72}, "notes_on_the_results": {"cautions": ["In this cell, halving or doubling the Gaussian changes the value at 100 K by 13%."]}}, "dielectric_response": {"method": "Perturbation theory in r²SCAN+rVV10 by our DFT code, on a shifted 2×2×2 mesh, with the ions' part from the harmonic modes at Γ. One soft mode can dominate that part in a cell.", "known_error": "These weren't themselves checked against measurements. In 356 oxide cells both constants were a median 2% above those of a method in VASP, whose static constant erred by about 25% against measured oxides. That one was 1.6 to 1.8 times too high for five of nine films with much La or Zr, and only 0.4 to 0.6 of the four highest measured constants, those of Nb₂O₅, SrTa₂O₆, LaLuO₃ and a bismuth borate.", "electronic_dielectric_constant": 3.55, "static_dielectric_constant": 7.15, "mean_born_charges_e": {"B": 2.21, "N": -2.3, "O": -1.93, "Si": 3.32}}, "run_times": ["r²SCAN+rVV10 relaxation, perturbation theory with a field and Allen–Feldman sums in our DFT code (97 atoms): 308 s on 16 vCPUs (AMD EPYC)."]}